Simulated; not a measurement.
{"formula": "Ge2Te3", "space_group": "P-31m", "property": "surface energy and work function", "of": {"face": "(1 0 -1 1)", "termination": "Te, with Ge at 0.37 Å beneath it as cut"}, "method": {"name": "r²SCAN+rVV10 on a slab", "program": "dft", "known_error": "In our r²SCAN tests, work functions were 0.2 eV too low on average and up to 0.7 (37 faces of 16 crystals), and five elements' mean surface energies within 21% of measurement; compounds' are untested."}, "notes": ["The surface stress is rough: in our test on one face of a metal, it went from 0.8 to 1.9 N/m with the mesh and the thickness.", "Layers, chains or molecules can stay where the learned potential left them, with forces under the limit, so the outer atoms' moves are unsure.", "The cut breaks 6.2 Ge–Te (2.58 to 2.93 Å) and 1.6 Ge–Ge (2.41 Å) bonds per nm², for the two new faces together.", "The slab is bare and stoichiometric. A learned potential (PET-OMat) chose its cut and starting positions, from which r²SCAN+rVV10 relaxed it. A reconstruction may have been missed, and no other thickness was tried.", "The values leave out spin–orbit coupling."], "caution": "Some of these results are doubtful; see the notes after them.", "values": {"surface_energy_J_per_m2": 0.4, "work_function_eV": 5.06, "tensile_surface_stress_averaged_over_directions_N_per_m": 0.0, "outer_atoms_move_out_from_slab_middle_A": {"Te": 0.0}}, "structure": {"cell": {"a": 6.936, "c": 7.08}, "sites": [["Ge", "2c", "1/3", "2/3", 0], ["Ge", "2e", 0, 0, 0.1705], ["Te", "6k", 0.358, 0, 0.2683]], "relaxed_in": "r²SCAN+rVV10", "starting_structure": "a calculated one from the Alexandria database", "slab": {"atoms": 30, "thickness_A": 13.7, "surface_cell": {"a": 6.94, "b": 9.91, "gamma": 69.5}}}, "ground_state": {"method": "r²SCAN+rVV10", "program": "dft", "energy_above_hull_meV_per_atom": 19, "magnetic_order": "none"}, "notes_on_the_results": {"notes": ["Relaxing forms new Ge–Te bonds of 2.66 Å in place of severed ones.", "It moves Ge atoms by up to 1.5 Å, so the values are of a face that has rearranged, and may no longer end as it was cut.", "Another cut of this face gives 0.33 J/m²."]}, "run_times": {"this_property": ["The learned potential PET-OMat, first guess at the structure, which DFT may not use (10 atoms): 8 s on 4 vCPUs (AMD EPYC).", "The learned potential PET-OMat, screening and relaxations of candidate slabs, 3 runs (at most 112 atoms): from 98 s (1 face) to 7.5 min (13 faces) on 16 vCPUs (AMD EPYC), summing to 11 min.", "r²SCAN+rVV10 relaxation in a fixed cell, 5 runs (cell with vacuum): from 18 s (20 atoms, 36 k-points, 6 steps) to 1.8 min (30 atoms, 36 k-points, 11 steps) on 16 vCPUs (AMD EPYC), summing to 5.4 min.", "r²SCAN+rVV10 single point, 8 runs: from 10 s (20 atoms, 64 k-points, cell with vacuum) to 62 s (30 atoms, 64 k-points, cell with vacuum) on 16 vCPUs (AMD EPYC), summing to 5.0 min.", "Together these used 5.7 vCPU-hours.", "These runs were for 5 cuts of its faces together."]}}